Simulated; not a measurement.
{"formula": "Pt3Te4", "space_group": "R-3m", "property": "Seebeck coefficient against doping and temperature", "of": {"carriers": "electrons"}, "method": {"name": "Boltzmann equation at a constant relaxation time, on HSE06's bands with spin–orbit coupling, as our own script fitted them to its levels and r²SCAN's", "program": "The DFT code and BoltzTraP2 26.3.1", "known_error": "In our tests on five undoped semimetals at 300 K, it had the wrong sign in two, and missed the measured coefficients by 8 to 79 μV/K, while it gave another, Fe₂VAl, a false gap of about 1 eV. In later tests with the DFT code on ScAs and WSi₂, whose bands overlap by over 1 eV, it had the right signs, and missed their small coefficients by up to 7 μV/K. Our only test on a doped crystal whose bands overlap by over 0.1 eV in r²SCAN was Cu₃SbSe₄, which is really a semiconductor, and there it missed measured coefficients by up to 370 μV/K."}, "notes": ["Each mass is that of one parabolic band with as many electrons and the same conductivity or Seebeck coefficient. Those are of the electrons alone, and count the undoped crystal's own among them. The Seebeck mass is null where no such band was found.", "The values without an axis are for grains of all orientations side by side.", "While one sign of carrier conducts, the coefficient depends on how the relaxation time changes with energy, and not on its length. The second set of values has scattering in proportion to the density of states, which in doped crystals missed measurements by more, nearly always falling short, and sometimes had the wrong sign. Among undoped semimetals it had the measured sign in CoSi, NbP, NbAs, TaAs and ScAs, but on r²SCAN's bands not in Fe₂VAl.", "Doping only moves the Fermi level in the static crystal's bands, which is crude at 10²¹ per cm³. Phonon drag and polarons are left out, and whether the crystal can be so doped or so heated isn't calculated."], "caution": "Some of these results are doubtful; see the notes after them.", "values": {"seebeck_coefficient_microvolt_per_K": null}, "structure": {"cell": {"a": 3.996, "c": 35.965}, "sites": [["Pt", "3a", 0, 0, 0], ["Pt", "6c", 0, 0, 0.1464], ["Te", "6c", 0, 0, 0.2949], ["Te", "6c", 0, 0, 0.4459]], "relaxed_in": "r²SCAN+rVV10", "starting_structure": "a measured one from the Crystallography Open Database"}, "ground_state": {"method": "r²SCAN+rVV10", "program": "dft", "energy_above_hull_meV_per_atom": 0, "magnetic_order": "none"}, "notes_on_the_results": {"notes": ["The interpolation misses further points by about 14 meV, which is more than our check allows. So the figures are only a guide, and aren't counted as this crystal's values.", "The bands are r²SCAN's, corrected by a fit to HSE06's own levels at 47 k-points. Near the edges the fit misses a point that is left out of it by about 8 meV, on average.", "The bands have an overlap of 3.01 eV, against an overlap of 2.52 eV in r²SCAN with spin–orbit coupling. A narrow gap or an overlap can change much with the method, and these results with it. HSE06 was made self-consistent on a thin k-mesh, which can widen a narrow gap by about 0.05 eV.", "Within 0.3 eV of their bottom, the conduction bands have minima at a point near k = (0.34, 0.31, 0.4) (6 valleys). Here k is in the reciprocal axes of the conventional cell. Valleys with a barrier of under 15 meV between them count as one.", "BoltzTraP2 interpolated the bands from 787 k-points that symmetry leaves distinct, and misses further points in and around the overlap by about 14 meV.", "If the real crystal has a gap, even HSE06 may leave it too narrow or closed, since the structure was relaxed without one, which can move the bonds that set it.", "The undoped crystal's own electrons and holes change the coefficient by 10 μV/K or more up to 10²¹ per cm³ at 300 K, up to 10²¹ at 600 K and up to 10²¹ at 900 K, and the second set's often at heavier doping and lower temperature too. Those values, of which some even have their sign reversed, hang on the overlap, and on giving electrons and holes the same relaxation time.", "The undoped values hang on the overlap, and the coefficient above all on the assumption that electrons and holes have the same relaxation time.", "No doping that was calculated gives the coefficient the carriers' own sign, so they have no power factor."]}, "run_times": {"this_property": ["r²SCAN single point, 2 runs (7 atoms): 5 s (64 k-points) and 12 s (675 k-points) on 4 vCPUs (AMD EPYC).", "r²SCAN single point with band energies (7 atoms, 338 k-points, bands at 140 k-points): 18 s on 4 vCPUs (AMD EPYC).", "r²SCAN+SOC single point with band energies, 13 runs (7 atoms, 392 k-points): from 10 s (bands at 5 k-points) to 26 s (bands at 88 k-points) on 16 vCPUs, summing to 4.6 min.", "Gaussian-process model of a hybrid's correction to the bands, 4 runs: 1 to 2 s each on 4 vCPUs (Intel Xeon), summing to 5 s.", "HSE06+SOC single point with band energies, 3 runs (7 atoms, 25 k-points, light settings): from 4.1 min (bands at 12 k-points) to 6.0 min (bands at 18 k-points) on 16 vCPUs (AMD EPYC), summing to 14 min.", "BoltzTraP2, band interpolation and Boltzmann transport (7 atoms, 15 bands, 787 irreducible k-points): 45 s on 4 vCPUs (Intel Xeon).", "BoltzTraP2, band interpolation and search for valleys (7 atoms, 15 bands, 787 irreducible k-points): 29 s on 4 vCPUs (Intel Xeon).", "Together these used 5.2 vCPU-hours."]}}